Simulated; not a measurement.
{"formula": "Ag3SiSe4", "space_group": "I-42m", "property": "surface energy and work function", "of": {"face": "(0 0 1)", "termination": "half a plane of Ag, with 2 Se at 1.56 Å beneath it as cut"}, "method": {"name": "r²SCAN+rVV10 on a slab", "program": "dft", "known_error": "In our r²SCAN tests, work functions were 0.2 eV too low on average and up to 0.7 (37 faces of 16 crystals), and five elements' mean surface energies within 21% of measurement; compounds' are untested."}, "notes": ["The surface stress is rough: in our test on one face of a metal, it went from 0.8 to 1.9 N/m with the mesh and the thickness.", "The cut leaves half of one plane on each side, and a face that ends in a whole plane can have very different values.", "The cut breaks 11.7 Ag–Se (2.60 Å) bonds per nm², for the two new faces together.", "The slab is bare and stoichiometric. A learned potential (PET-OMat) chose its cut and starting positions, from which r²SCAN+rVV10 relaxed it. A reconstruction may have been missed, and no other thickness was tried."], "caution": "Some of these results are doubtful; see the notes after them.", "values": {"surface_energy_J_per_m2": 0.4, "work_function_eV": 5.68, "tensile_surface_stress_averaged_over_directions_N_per_m": 0.2, "outer_atoms_move_out_from_slab_middle_A": {"Ag": -1.39}}, "structure": {"cell": {"a": 5.848, "c": 11.513}, "sites": [["Ag", "2a", 0, 0, 0], ["Ag", "4d", 0, 0.5, 0.25], ["Si", "2b", 0, 0, 0.5], ["Se", "8i", 0.2249, 0.2249, 0.3855]], "relaxed_in": "r²SCAN+rVV10", "starting_structure": "a calculated one from the Alexandria database", "slab": {"atoms": 24, "thickness_A": 17.3, "surface_cell": {"a": 5.85, "b": 5.85, "gamma": 90.0}}}, "ground_state": {"method": "r²SCAN+rVV10", "program": "dft", "energy_above_hull_meV_per_atom": 54, "magnetic_order": "none"}, "notes_on_the_results": {"notes": ["Relaxing moves Ag atoms by up to 1.4 Å, so the values are of a face that has rearranged, and may no longer end as it was cut.", "The atoms of so soft a crystal can stay where the learned potential left them, with forces under the limit, so the outer atoms' moves are unsure."]}, "run_times": {"this_property": ["The learned potential PET-OMat, first guess at the structure, which DFT may not use (8 atoms): 9 s on 4 vCPUs (AMD EPYC).", "The learned potential PET-OMat, screening and relaxations of candidate slabs, 3 runs (at most 112 atoms): from 48 s (1 face) to 4.2 min (13 faces) on 16 vCPUs (Intel Xeon), summing to 6.4 min.", "r²SCAN+rVV10 relaxation in a fixed cell, 6 runs (cell with vacuum): from 31 s (24 atoms, 49 k-points, 5 steps) to 11 min (48 atoms, 24 k-points, 9 steps) on 16 vCPUs, summing to 17 min.", "r²SCAN+rVV10 single point, 11 runs: from 20 s (8 atoms, 1,024 k-points) to 97 s (48 atoms, 50 k-points, cell with vacuum) on 16 vCPUs (AMD EPYC), summing to 8.9 min.", "Together these used 8.7 vCPU-hours.", "These runs were for 6 cuts of its faces together."]}}